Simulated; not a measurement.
{"formula": "Ca5(BO3)3F", "space_group": "Cm", "property": "relaxed structure and ground state", "method": {"name": "SCAN", "program": "VASP 6.6.1", "in_general": "The crystal is relaxed with density functional theory in VASP, a plane-wave PAW code, using SCAN, a meta-GGA functional, with spin. DFT starts from a learned potential's guess (PET-MAD or PET-OMat) where that lies near the starting structure, and from the starting structure too where the guess goes far. A few collinear magnetic orders are tried wherever a moment survives, and the relaxation keeps the starting symmetry unless such an order lowers it. All this is at 0 K, for perfectly ordered crystals, without zero-point energy, spin–orbit coupling, a Hubbard U or long-range dispersion forces. VASP gives the energies, forces and stresses, and our own optimiser moves the atoms and the cell, with the stress corrected for the finite cutoff."}, "structure": {"cell": {"a": 8.098, "b": 15.997, "c": 3.523, "beta": 100.7}, "sites": [["Ca", "2a", 0, 0, 0], ["Ca", "4b", 0.1124, 0.3824, 0.2934], ["Ca", "4b", 0.2351, 0.1781, 0.6365], ["B", "2a", 0.3546, 0, 0.6761], ["B", "4b", 0.4193, 0.3038, 0.0498], ["O", "2a", 0.1826, 0, 0.5864], ["O", "4b", 0.0566, 0.1452, 0.0614], ["O", "4b", 0.2639, 0.3268, 0.8467], ["O", "4b", 0.4321, 0.2279, 0.2369], ["O", "4b", 0.4418, 0.0743, 0.7219], ["F", "2a", 0.7956, 0, 0.3936]], "relaxed_in": "SCAN", "starting_structure": "a measured one from the Crystallography Open Database", "before_relaxation": {"space_group": "Cm", "cell": {"a": 8.129, "b": 16.051, "c": 3.539, "beta": 100.94}, "sites": [["Ca", "2a", 0, 0, 0], ["Ca", "4b", 0.1125, 0.3825, 0.2958], ["Ca", "4b", 0.2343, 0.1782, 0.6337], ["B", "2a", 0.3556, 0, 0.674], ["B", "4b", 0.42, 0.3043, 0.047], ["O", "2a", 0.1826, 0, 0.581], ["O", "4b", 0.0566, 0.1439, 0.055], ["O", "4b", 0.263, 0.3278, 0.843], ["O", "4b", 0.4359, 0.2293, 0.235], ["O", "4b", 0.444, 0.0737, 0.722], ["F", "2a", 0.7952, 0, 0.388]]}}, "values": {"volume_Å3_per_atom": 12.46, "density_g_per_cm3": 2.93, "formation_energy_eV_per_atom": -3.261, "band_gap_eV": 4.85, "least_direct_gap_eV": 4.85, "magnetic_order": "none"}, "measured": ["Measured at an unlisted temperature: a = 8.129 Å, b = 16.051 Å, c = 3.539 Å and β = 100.94° (Acta Crystallographica C 45, 1861, 1989; COD 2018872). The relaxed volume is 1.1% smaller. In the measured cell, the relaxed fractional coordinates put every atom within 0.04 Å of its measured place."], "notes_on_the_results": {"notes": ["Relaxed Ca₅(BO₃)₃F: space group Cm, 18 atoms in the primitive cell, 12.46 Å³ per atom, 2.93 g/cm³", "Neighbours: Ca1 has 4 O (1 at 2.26, 1 at 2.31 and 2 at 2.37 Å) and 2 F at 2.35 and 2.45 Å [CaO₄F₂ octahedron, angles 81 to 101°]. Ca2 has 5 O (2 at 2.28, 2 at 2.33 and 1 at 2.34 Å) and 1 F at 2.38 Å [CaO₅F octahedron, angles 80 to 99°]. Ca3 has 8 O (6 at 2.32 to 2.53 and 2 at 2.88 to 3.00 Å). B1 and B2 have 3 O at 1.37 to 1.38 Å. O1 has 1 B at 1.37 Å and 4 Ca (1 at 2.26, 1 at 2.31 and 2 at 2.88 Å). O2, O3 and O5 have 1 B at 1.37 to 1.38 Å and 3 Ca at 2.28 to 2.49 Å. O4 has 1 B at 1.38 Å and 4 Ca (3 at 2.28 to 2.53 and 1 at 3.00 Å). F has 4 Ca (1 at 2.35, 2 at 2.38 and 1 at 2.45 Å). The shortest Ca–B distance is 2.75 Å and Ca–Ca 3.52 Å.", "Formation energy: −3.261 eV per atom, from fcc Ca (space group Fm-3m), α-rhombohedral B (space group R-3m), O₂ molecules and F₂ molecules.", "Magnetism: no moments survive from a start with parallel spins.", "Band gap (SCAN): 4.85 eV, direct, at Γ."]}, "run_times": {"this_calculation": ["VASP, SCAN single point (18 atoms, 20 k-points, spin-polarised, light settings): 3.0 min on 4 vCPUs (AMD EPYC).", "VASP, SCAN single point (18 atoms, 84 k-points): 90 s on 16 vCPUs (AMD EPYC).", "The learned potential PET-OMat, finite-difference Hessian to precondition DFT's relaxation (18 atoms): 14 s on 4 vCPUs (AMD EPYC).", "VASP, SCAN relaxation (18 atoms, 20 k-points, 5 steps): 3.3 min on 16 vCPUs (AMD EPYC).", "VASP, SCAN single point with band energies (18 atoms, 48 k-points, bands at 109 k-points): 5.0 min on 16 vCPUs (AMD EPYC).", "Together these used 2.8 vCPU-hours."]}}